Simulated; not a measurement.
{"material": "amorphous B₆₈H₂₇N₅ at 1.439 g/cm³", "nominal_atomic_percent": {"B": 68.0, "H": 27.0, "N": 5.0}, "how_its_cells_were_made": "Learned potentials (NEPs) cooled 6 melts of about 122 atoms (starting temperature 1900 to 2200 K) at 4.1 to 18 K/ps, at the stated density. Of several coolings of each, the amorphous one of lowest energy was annealed by the learned potential PET-MAD. The amorphous ones were 6 from NEP89. VASP, in r²SCAN+rVV10 without spin, then relaxed each glass's atoms at 0 K. Springs hindered gas molecules from forming while it was hot. The density is an input. So fast a quench leaves far more dangling bonds than a real film has, and the composition may really crystallise or unmix.", "remarks": ["Some of these results are doubtful; see the notes after them."], "cell": "Number 2 of 4. One cell's values scatter about the glass's.", "atoms_in_the_cell": {"B": 83, "H": 33, "N": 6}, "structure": {"method": "A learned potential's quench, last relaxed in r²SCAN+rVV10 by our DFT code.", "cubic_cell_side_angstrom": 10.539, "positions_angstrom": {"B": [[2.73, 3.21, 5.59], [3.11, 7.22, 3.11], [1.52, 9.81, 2.59], [3.21, 0.52, 8.88], [3.05, 4.91, 5.27], [1.17, 1.46, 6.64], [5.15, 2.18, 7.67], [2.33, 4.65, 6.69], [10.32, 6.72, 7.57], [4.27, 3.25, 10.41], [2.61, 2.77, 0.22], [5.33, 2.36, 9.4], [0.14, 0.25, 2.81], [1.58, 3.08, 9.41], [4.14, 9.06, 5.44], [5.55, 8.88, 4.19], [1.58, 10.43, 5.87], [3.52, 2.63, 7.1], [8.02, 6.06, 8.95], [10.1, 5.16, 7.05], [3.73, 1.78, 5.2], [1.05, 2.76, 5.44], [3.69, 8.81, 3.77], [5.7, 8.56, 6.05], [9.26, 9.98, 2.41], [4.02, 0.96, 7.28], [0.96, 8.19, 1.96], [9.68, 5.51, 8.7], [10.09, 8.42, 9.9], [1.38, 7.58, 5.45], [5.56, 6.0, 4.56], [9.05, 6.22, 6.22], [0.07, 9.15, 3.28], [9.08, 9.2, 0.72], [3.47, 0.01, 5.92], [2.6, 0.51, 4.51], [9.34, 7.35, 8.84], [4.7, 6.23, 2.9], [1.33, 8.94, 7.93], [0.97, 1.13, 4.89], [4.39, 3.71, 8.58], [0.15, 6.52, 4.67], [7.71, 7.66, 8.38], [4.94, 0.79, 8.71], [0.99, 9.35, 9.69], [2.61, 3.71, 8.07], [3.94, 1.47, 10.27], [6.73, 7.59, 4.9], [1.82, 9.55, 0.81], [8.41, 4.93, 7.53], [10.44, 4.93, 5.41], [9.96, 10.19, 9.95], [2.36, 0.21, 7.34], [2.92, 4.15, 9.72], [4.1, 6.22, 5.77], [9.34, 9.04, 5.97], [0.82, 3.83, 3.32], [2.22, 2.19, 4.23], [10.02, 0.57, 1.05], [2.06, 1.93, 8.06], [3.06, 7.6, 5.01], [9.52, 8.31, 2.23], [2.04, 1.45, 9.74], [1.27, 7.5, 7.15], [1.09, 5.96, 6.29], [2.0, 2.23, 1.71], [6.08, 7.25, 3.34], [5.68, 6.85, 6.2], [10.13, 7.56, 0.86], [2.87, 8.13, 7.78], [0.61, 8.99, 6.2], [7.5, 6.43, 7.29], [4.69, 8.02, 2.54], [8.82, 7.75, 7.08], [2.58, 9.55, 8.65], [0.79, 6.13, 3.08], [3.66, 5.96, 4.21], [10.39, 8.34, 4.74], [1.08, 7.97, 0.17], [0.92, 0.38, 10.44], [8.55, 7.68, 5.28], [4.15, 7.73, 6.63], [1.28, 0.63, 1.56]], "H": [[4.83, 1.93, 4.77], [4.22, 0.77, 0.66], [4.61, 9.17, 0.69], [4.83, 5.48, 2.0], [0.43, 3.31, 9.5], [1.82, 7.12, 10.35], [6.27, 9.33, 6.73], [6.08, 4.93, 4.6], [6.96, 7.13, 2.56], [9.31, 0.13, 9.08], [8.76, 7.58, 2.79], [8.83, 10.11, 5.86], [7.88, 3.89, 7.34], [4.89, 3.75, 0.74], [6.45, 2.48, 9.77], [9.8, 6.42, 0.85], [6.05, 2.37, 6.92], [5.83, 8.02, 0.77], [6.06, 9.9, 3.83], [2.78, 5.3, 10.02], [10.23, 5.0, 9.59], [7.92, 9.15, 0.47], [2.99, 9.5, 0.7], [10.53, 1.01, 3.98], [7.4, 5.61, 9.87], [3.44, 10.53, 2.66], [6.27, 6.0, 6.98], [6.95, 8.47, 8.79], [8.25, 10.32, 2.94], [9.4, 1.59, 0.98], [5.67, 10.42, 8.91], [1.09, 4.83, 1.54], [4.99, 4.68, 8.24]], "N": [[5.03, 8.43, 1.22], [1.82, 2.85, 2.99], [1.79, 7.09, 2.57], [0.58, 4.92, 2.42], [2.87, 10.05, 3.35], [0.24, 3.75, 4.67]]}}, "density": {"method": "It's an input.", "g_per_cm3": 1.44}, "pressure": {"method": "The static pressure at that density, in r²SCAN+rVV10 by our DFT code.", "known_error": "It was within 1.5 GPa of VASP's in 19 films. It depends on the quench, and isn't a prediction of a deposited film's stress.", "gpa": -0.6}, "thermal_conductivity": {"method": "Calculated by the harmonic theory of Allen and Feldman, in r²SCAN+rVV10 without spin, by our plane-wave PAW DFT code. That relaxed the cell's atoms again at its volume, to 0.003 eV/Å, and found its force constants by perturbation theory, at 500 eV and the k-point (¼, ¼, ¼). They were interpolated to 4×4×4 wavevectors. The long-ranged forces of the Born charges are left out in this cell, where the filled and empty levels at that k-point, which may be a defect's, lie within 0.5 eV, and the levels there are smeared by 0.05 eV. A mode's diffusivity sums its couplings to the others by the heat flux, and we gave that sum's delta function a Gaussian's standard deviation of 2 meV, which is four spacings of the lower half of the modes. The modes have Bose–Einstein statistics, and the structure is frozen at every temperature. Anharmonicity, the long free paths of sound waves, any electrons' heat and a film's interfaces are left out.", "known_error": "It failed its check, and can read far too low. For 17 films of silicon nitride, silicon and carbon at room temperature, it gave a median 0.7 of the measured value, and 0.4 to 1.0 for eight in ten. It told them apart no better than one constant does. Hydrogenated silicon came out at a third of the measured value, and a bulk diamond-like carbon at under a tenth. Three carbon films read 0.8 to 1.5 at room temperature, and 0.4 to 0.9 at 100 K.", "cautions": ["Some of these results are doubtful; see the notes after them."], "at_300_k_w_per_m_k": 0.528, "along_x_y_and_z_at_300_k_w_per_m_k": [0.371, 0.624, 0.587], "by_temperature_w_per_m_k": {"100 K": 0.202, "150 K": 0.301, "200 K": 0.39, "250 K": 0.466, "300 K": 0.528, "400 K": 0.614, "500 K": 0.668, "600 K": 0.703}, "notes_on_the_results": {"cautions": ["In this cell, halving or doubling the Gaussian changes the value at 100 K by 18%."]}}, "notes_on_the_results": {"remarks": ["At this density 2 of the 6 melts ended with a large hole, or with no network that runs through the cell in all three directions, and are left out."]}, "run_times": ["r²SCAN+rVV10 relaxation, perturbation theory and Allen–Feldman sums in our DFT code (122 atoms): 447 s on 16 vCPUs (AMD EPYC)."]}